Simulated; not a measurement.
{"formula": "Rb4KPu3O12", "space_group": "Im-3m", "property": "magnetic ground state among collinear orders", "method": {"name": "r²SCAN", "program": "dft", "known_error": "On compounds of Ce, Yb and the actinides in our tests, it told rightly whether a magnet has a net moment or is an antiferromagnet in 29 of 41, and gave moments to 30 of 43 that have no magnetic order."}, "notes": ["The moments are spins alone, and a site's is that within a sphere whose radius is about 0.4 of its atom's shortest bond.", "A label such as O1 counts that element's sites, in the structure's order.", "The values with spin–orbit coupling rest on a further run, with no atom moved and the spins started along c. All the others leave it out. A small change in an actinide's spin doesn't show that the coupling matters little.", "A partly filled 5f shell has several states in r²SCAN, and a calculation can end in one that is up to 0.1 eV per atom above the lowest, with another gap and another ranking of the magnetic orders.", "The moments on plutonium are the spins alone, without the orbital moment, which opposes the spin and is usually as large or larger. The real moments on plutonium, and their order, may be quite different, or they may vanish.", "r²SCAN puts the filled 5f levels of plutonium too high and the empty ones too low, so the real gap may be much wider than r²SCAN's, as it was by 1.5 to 2 eV in our tests of three dioxides.", "The ground state's two gaps alone don't show whether spin–orbit coupling has inverted the bands.", "With spin–orbit coupling a gap in r²SCAN is usually too narrow, unless the bands are inverted, so it needn't be nearer the real one than the gap without."], "caution": "Some of these results are doubtful; see the notes after them.", "values": {"magnetic_order": "ferrimagnetic", "kind_of_order_is_decided_in_this_method": true, "net_moment_μB_per_formula_unit": 3.0, "magnetisation_T": 0.1, "site_moments_μB": {"Pu": [1.82, -1.0], "O1": [0.01, -0.13], "O2": [0.04, -0.09]}, "with_spin_orbit": {"sizes_of_spin_moments_μB": {"Pu": {"from": 0.91, "to": 1.67}}, "net_spin_moment_μB_per_formula_unit": 2.76}, "without_it_on_the_same_k_points": {"sizes_of_spin_moments_μB": {"Pu": {"from": 1.0, "to": 1.82}}, "net_spin_moment_μB_per_formula_unit": 3.0}, "list_of_orders_from_another_structure_or_filling": [{"order": "the ground state's order (spins opposed in 2/3 of the Pu–Pu pairs at 4.37 Å)", "energy_meV_per_magnetic_atom": -6.1}, {"order": "spins opposed in 1/3 of the Pu–Pu pairs at 4.37 Å", "energy_meV_per_magnetic_atom": -1.7}, {"order": "parallel spins", "energy_meV_per_magnetic_atom": 0}, {"order": "spins opposed in all of the Pu–Pu pairs at 4.37 Å", "energy_meV_per_magnetic_atom": 6.0}]}, "structure": {"cell": {"a": 8.742}, "sites": [["Rb", "8c", 0.25, 0.25, 0.25], ["K", "2a", 0, 0, 0], ["Pu", "6b", 0, 0.5, 0.5], ["O", "12d", 0.25, 0, 0.5], ["O", "12e", 0.2907, 0, 0]], "relaxed_in": "r²SCAN", "starting_structure": "a calculated one from the Alexandria database"}, "ground_state": {"method": "r²SCAN", "program": "dft", "energy_above_hull_meV_per_atom": 0}, "notes_on_the_results": {"notes": ["By their coarse meshes of k-points, the list's energies can be several meV off.", "The runs in the list of orders had another structure, spin state or filling of the orbitals than the ground state, so their energies don't measure the coupling of its spins.", "Spins are opposed in 2/3 of the Pu–Pu pairs at 4.37 Å and in 2/3 at 6.18 Å. The pairs that O bridges at over 140° are Pu–O–Pu at 4.37 Å (180°), 2/3 opposed.", "This is the lowest state found from 21 collinear starts. The list's distances and energies, per Pu, are from rougher runs with fewer k-points, on one structure close to the final one. With the two compared states relaxed and with the full k-points, this state lies 6.3 meV per Pu below parallel spins. The list leaves out further states, from +11.3 up.", "Parallel spins gain 51 meV per Pu on leaving the crystal's symmetry, under which the electrons share a degenerate level's orbitals equally. That comes from filling some of those orbitals rather than others, together with the distortion, and mostly from the filling if the atoms hardly move. The comparison of the orders allows for it.", "Spin–orbit coupling, which the search of orders leaves out, splits an f shell's levels by itself, so the real crystal may gain nothing by distorting.", "A distortion to a lower symmetry shifts atoms by up to 0.08 Å, which is averaged out in the structure that is given. Before that averaging, 1/3 of Pu has 6 O (2 at 1.84 and 4 at 2.11 Å) and 2/3 has 6 O (2 at 1.83, 2 at 2.18 and 2 at 2.27 Å)."]}}